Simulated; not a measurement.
{"formula": "MnCrSe4", "space_group": "P2/m", "property": "electric field gradients and quadrupole couplings", "method": {"name": "r²SCAN+rVV10", "program": "dft", "known_error": "In our tests on 74 crystals, none a known magnet or with a U, 83 quadrupole couplings lay typically 10% from the measured ones, but small ones can be far off, and in four salts with nearly degenerate d orbitals Fe's Mössbauer splittings were mostly 1.6 to 3 times too large."}, "notes": ["The gradients are for atoms at rest. Vzz is the tensor's principal value of largest size. A coupling is the size of eQVzz/h, for the isotope's tabulated quadrupole moment Q (Stone, IAEA, INDC(NDS)-0833, 2021). A site's number counts its element's sites in the structure's order.", "The gradients are those of the magnetic state, whose order, uneven filling of the orbitals or slight distortion can give a site a gradient or an asymmetry that the structure's symmetry forbids. Where it makes a site's atoms differ, the largest is given. An NQR line leaves out the hyperfine field of that order, which would split it.", "The remaining notes are on the crystal's structure and ground state.", "Without a U, r²SCAN+rVV10 can turn an insulating sulfide or selenide with moments into a metal, as r²SCAN did GaV₄S₈ in our tests, though most such metals had no gap in HSE06 either.", "r²SCAN+rVV10 can give a metal moments that are too large, or that the real one lacks, and can choose the wrong order."], "caution": "Some of these results are doubtful; see the notes after them.", "values": {"sites": {"Mn": {"Vzz_1e21_V_per_m2": 0.36, "asymmetry": 0.65, "Vzz_axis": "at 79° to its shortest bond (to Se)", "isotope": "55Mn", "quadrupole_coupling_size_MHz": 2.91, "highest_NQR_line_MHz": 0.815}, "Cr": {"Vzz_1e21_V_per_m2": -0.23, "asymmetry": 0.62, "isotope": "53Cr", "quadrupole_coupling_size_MHz": 0.833, "highest_NQR_line_MHz": 0.443}, "Se1": {"Vzz_1e21_V_per_m2": 10.4, "asymmetry": 0.28}, "Se2": {"Vzz_1e21_V_per_m2": -9.54, "asymmetry": 0.11}}}, "structure": {"cell": {"a": 5.651, "b": 3.551, "c": 6.134, "beta": 90.24}, "sites": [["Mn", "1a", 0, 0, 0], ["Cr", "1f", 0, 0.5, 0.5], ["Se", "2m", 0.2512, 0, 0.3331], ["Se", "2n", 0.247, 0.5, 0.8366]], "relaxed_in": "r²SCAN+rVV10", "starting_structure": "a calculated one from the Alexandria database"}, "ground_state": {"method": "r²SCAN+rVV10", "program": "dft", "energy_above_hull_meV_per_atom": 1, "magnetic_order": "ferromagnetic"}, "notes_on_the_results": {"notes": ["At Mn, a coarser mesh of k-points changes the gradient by 5%.", "By Löwdin's projections, Mn's d orbitals hold 5.46 electrons, and dxy + dx²−y² − (dxz + dyz)/2 − dz² is −0.01, with z along the axis of Vzz. These counts move charge from anions to cations, so they compare only between sites with like neighbours, and to about 0.03 electron. A positive imbalance makes Vzz more positive, but uneven p orbitals, which aren't counted, often outweigh it.", "At Cr, Se1 and Se2, a coarser mesh of k-points may change the gradient by up to a quarter, or by 0.04 × 10²¹ V/m² where it is small."]}, "run_times": {"this_property": ["r²SCAN+rVV10 single point with electric field gradients, 2 runs (6 atoms, spin-polarised): 66 s (1,456 k-points) and 2.2 min (3,200 k-points) on 16 vCPUs (AMD EPYC).", "r²SCAN+rVV10 single point (6 atoms, 768 k-points, spin-polarised): 49 s on 16 vCPUs (AMD EPYC).", "Together these used 66 vCPU-minutes."]}}